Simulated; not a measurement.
{"formula": "SrCaPd2", "space_group": "P4/mmm", "property": "electric field gradients and quadrupole couplings", "method": {"name": "r²SCAN", "program": "our DFT code", "known_error": "In our tests on 74 crystals, 83 quadrupole couplings of various elements lay typically 10% from the measured ones, and within 25% four times in five, though small ones can be far off."}, "notes": ["The gradients are for atoms at rest. Vzz is the tensor's principal value of largest size. A coupling is the size of eQVzz/h, for the isotope's tabulated quadrupole moment Q (Stone, IAEA, INDC(NDS)-0833, 2021).", "The gradient at Pd is what is left of large parts that cancel. In our repeats of gradients over 0.3 × 10²¹ V/m² that passed our other checks, our DFT code's and VASP's sizes differed by over a quarter at 3 of 36 sites of Pd and 12 of 55 of Pt."], "caution": "Some of these results are doubtful; see the notes after them.", "values": {"sites": {"Sr": {"Vzz_1e21_V_per_m2": -1.46, "asymmetry": 0.0, "isotope": "87Sr", "quadrupole_coupling_size_MHz": 10.8, "highest_NQR_line_MHz": 1.79}, "Ca": {"Vzz_1e21_V_per_m2": 1.12, "asymmetry": 0.0, "Vzz_axis": "along c", "isotope": "43Ca", "quadrupole_coupling_size_MHz": 1.1, "highest_NQR_line_MHz": 0.236}, "Pd": {"Vzz_1e21_V_per_m2": -1.51, "asymmetry": 0.0, "isotope": "105Pd", "quadrupole_coupling_size_MHz": 24.1, "highest_NQR_line_MHz": 7.22}}}, "structure": {"cell": {"a": 3.618, "c": 7.17}, "sites": [["Sr", "1a", 0, 0, 0], ["Ca", "1b", 0, 0, 0.5], ["Pd", "2h", 0.5, 0.5, 0.2788]], "relaxed_in": "r²SCAN", "starting_structure": "a calculated one from the Alexandria database"}, "ground_state": {"method": "r²SCAN", "program": "our DFT code", "energy_above_hull_meV_per_atom": 49, "magnetic_order": "none"}, "notes_on_the_results": {"notes": ["At Sr and Pd, a coarser mesh of k-points may change the gradient by up to a quarter, or by 0.04 × 10²¹ V/m² where it is small.", "The remaining notes are on the crystal's structure and ground state.", "Another structure of this formula, one from Alexandria in space group Amm2, lies 33 meV per atom below the crystal."]}, "run_times": {"this_property": ["Our DFT code, r²SCAN single point with electric field gradients (4 atoms, 10,648 k-points): 9 s on 16 vCPUs (AMD EPYC).", "Our DFT code, r²SCAN single point with electric field gradients (4 atoms, 4,096 k-points): 41 s on 4 vCPUs (Intel Xeon).", "Together these used 5.1 vCPU-minutes."]}}